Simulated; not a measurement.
{"fragment": "AlI", "formula": "AlI", "face": "θ-CuAl₂(101)", "about": "Part of a network of reactions for the thermal atomic layer deposition of CuAl2 on itself. The slab was cut from the crystal at rev-vdW-DF2's lattice (a = 6.044, c = 4.870 Å), and is 6.3 Å thick, with its lowest 42% of atoms held and Al and Cu outermost. In rev-vdW-DF2 its surface energy is 20% above that of the lowest face that was tried, (001), at chemical potentials midway between those of the film's equilibria with its two neighbouring solids. In rev-vdW-DF2's tests of this slab with Cl, CO and an adatom, a finer k-mesh than the energies' moved an energy of adsorption by up to 0.03 eV (2.5%), a wider cell (where the site was the same) by 0.01 eV (1.1%), and more held layers by 0.11 eV (10.4%), where the percentages are of those energies' mean size. By rev-vdW-DF2's static energies this ending would take up more Al even at the film's Al-poor limit, so a lone fragment here binds to a face that would probably be partly covered. The film is taken to be this form of the crystal, though it may grow in another, or be amorphous.", "method": "Plane-wave PAW DFT. rev-vdW-DF2 made the structures and vibrations, from starts that learned potentials proposed, and r²SCAN+rVV10, optB88-vdW and RPBE are single points on those structures. optB88-vdW is close kin to rev-vdW-DF2, so their agreement shows little, and RPBE has no dispersion, so it binds large fragments too weakly. A star marks what is adsorbed. Each fragment is alone in its cell on a clean face, where a film that grows is crowded and rough. Energies are electronic, with no zero-point energy unless they say so. The slab is Al48Cu24, with its lowest 30 atoms held, in a cell of 1.41 nm² by 22.5 Å, with a dipole correction. Its k-mesh is 2×2 shifted for structures and 3×3 shifted for energies, which are extrapolated from a Gaussian smearing of 0.2 eV. Each energy had a search for lower electronic states. rev-vdW-DF2's also tested for a magnet, and the other methods have spin only where it found one. Free molecules and solids were relaxed in rev-vdW-DF2 too, in cells and meshes of their own, and each method has one cutoff for them and the slab. Atoms count as bonded within 1.22 times the sum of their covalent radii plus 0.1 Å, and hollows of different stacking aren't told apart. Wavenumbers are with the slab held still, so by the reduced mass the stretch of a bond to one of its atoms is too low, by up to about half where that atom is much the lighter.", "search": "The learned potential PET-MAD relaxed 40 starts, which were made by docking it at random sites. It then tried 16 changes to the lowest. Another learned potential relaxed 48 more starts. DFT relaxed 2 of the proposed structures.", "known_errors": ["Against 9 binding energies of H, O and small molecules on Ru, Rh and Ir, derived from measurements, the mean absolute error was 0.33 eV (29% of the mean size) in rev-vdW-DF2, 0.49 (43%) in r²SCAN+rVV10, 0.33 (29%) in optB88-vdW and 0.29 (25%) in RPBE. In rev-vdW-DF2, all of them were too strong. RPBE's error is mostly that of NH₃ and two alkanes, which it binds too weakly or not at all. In rev-vdW-DF2, 7 differences between them of over 0.2 eV (0.61 on average) were 25% off, and 100% had the right sign. So rev-vdW-DF2 missed our pass mark (0.2 eV and 25%, with differences under 50% off and 85% right in sign). Trends between faces are barely tested. No measured case had a halogen, a precursor or a large ligand, or was on Mo or a compound.", "In all 26 whole reactions that were checked against tabulated enthalpies (of metal halides, carbonyls and RuO₄), all four methods put the way from the gaseous precursor to the film too far uphill, by a mean 1.6 to 1.9 eV a molecule (47% to 57% of the mean size). Their spread doesn't show this error, and how it's shared among the steps is unknown.", "A random 75 early fragments were searched again, about three times as hard and from another seed. In rev-vdW-DF2 that found a state over 0.1 eV lower (3% of a mean formation energy) in 6 of them, by at most 0.8 eV. The larger ones among them had had about 50 to 65 starts on PET-MAD, where later ones have 112."], "first_starts_that_became_something_else_on_PET-MAD": {"Al* + I*": 12}, "adsorption_energy_eV": {"reaction": "AlI(g) → AlI*", "rev-vdW-DF2": -2.01, "r²SCAN+rVV10": -2.5, "optB88-vdW": -1.91, "RPBE": -1.74, "range": "0.76 eV, 37% of their mean size (0.59 eV without RPBE)", "signs": "agree"}, "formation_energy_eV": {"reaction": "Al(solid) + HI(g) → AlI* + 0.5 H2(g)", "rev-vdW-DF2": -1.52, "r²SCAN+rVV10": -1.64, "optB88-vdW": -1.59, "RPBE": -1.34, "range": "0.30 eV, 20% of their mean size (0.12 eV without RPBE)", "signs": "agree"}, "desorption": {"about": "Whole, by detailed balance with an ideal gas, assuming that every collision sticks with no barrier, on 15 sites a nm². It may react sooner. The adsorbate's atoms vibrate harmonically on a rigid slab, with imaginary modes and those under 50 cm⁻¹ raised to that, which understates the entropy of what is loosely bound.", "°C": [200, 300, 400], "rev-vdW-DF2_zero_point_change_on_adsorbing_eV": 0.03, "free_energy_of_adsorption_at_10_Pa_eV": {"rev-vdW-DF2": [-0.79, -0.55, -0.31], "r²SCAN+rVV10": [-1.28, -1.04, -0.79], "optB88-vdW": [-0.69, -0.45, -0.21], "RPBE": [-0.52, -0.28, -0.04]}, "log10_rate_constant_per_s": {"rev-vdW-DF2": [-4.6, -1.1, 1.4], "r²SCAN+rVV10": [-9.8, -5.3, -2.2], "optB88-vdW": [-3.6, -0.2, 2.2], "RPBE": [-1.8, 1.3, 3.4], "range": [8.0, 6.6, 5.6], "range_without_RPBE": [6.2, 5.1, 4.4]}}, "in_rev-vdW-DF2": {"bonded": "Al to 5 Al and 1 Cu", "bonds_to_the_slab_Å": {"Al1–Cu(s)": [2.52], "Al1–Al(s)": [2.74, 2.77, 2.98, 2.98, 3.03]}, "own_bonds_Å": {"Al1–I2": 2.53}, "bader_charge_e": 0.17, "bader_charges_e": {"Al1": 0.86, "I2": -0.69}, "work_function_eV": {"clean": 4.6, "with_it": 4.95}, "d_band_centre_of_the_bonded_atoms_when_clean_eV": -3.3, "largest_move_of_a_slab_atom_Å": 0.16, "wavenumbers_cm-1": "15 22 68 134 190 341", "structure_Å": "Al1 0.00 0.00 1.03; I2 -0.09 -0.01 3.56; Al(s) 0.17 0.31 -1.93; Al(s) -1.81 1.78 -0.63; Al(s) 1.21 -2.10 -0.70; Cu(s) 2.17 0.21 -0.23; Al(s) 0.90 2.40 -0.03; Al(s) -2.07 -1.44 -0.04"}, "run_times": ["a search for a fragment's poses with the learned potential PET-MAD (74 atoms): 116 s on 16 vCPUs (Intel Xeon).", "relaxations with a learned potential, and not DFT (74 atoms): 4 s on one shared H100.", "rev-vdW-DF2 relaxation of a slab, 3 runs (72 to 74 atoms): 53 to 117 s each on 16 vCPUs (AMD EPYC, Intel Xeon).", "rev-vdW-DF2 single point on a slab, with a search for lower electronic states, 3 runs (72 to 74 atoms): 18 to 373 s each on 16 vCPUs (AMD EPYC, Intel Xeon).", "r²SCAN+rVV10 single point on a slab, with a search for lower electronic states, 2 runs (72 to 74 atoms): 152 to 251 s each on 16 vCPUs (Intel Xeon).", "optB88-vdW single point on a slab, with a search for lower electronic states, 2 runs (72 to 74 atoms): 28 to 32 s each on 16 vCPUs (AMD EPYC).", "RPBE single point on a slab, with a search for lower electronic states, 2 runs (72 to 74 atoms): 21 to 61 s each on 16 vCPUs (AMD EPYC, Intel Xeon).", "rev-vdW-DF2 force constants of an adsorbate by finite differences in the DFT code (74 atoms): 117 s on 16 vCPUs (AMD EPYC)."]}